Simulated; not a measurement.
{"formula": "Cs4CmO4", "space_group": "C2/m", "property": "refractive index and optical absorption", "method": {"name": "r²SCAN+rVV10 by independent particles, moved to HSE06's gap, without excitons, local fields, phonons or spin–orbit coupling", "program": "dft", "known_error": "We have no test on magnets, and in our tests on 54 other crystals with direct gaps over 1.2 eV, it missed the refractive index measured below the gap by 3% on average."}, "notes": ["The onsets share the error of HSE06's gap. We have no test on such magnets, and in our tests on four magnetic dioxides of actinides HSE06 missed the measured gap by 0.3 eV on average.", "The remaining notes are on the crystal's structure and ground state.", "Nearly all the compounds of Cm from which the hull is built are copies of like elements' compounds, so a missing competing phase is likelier than usual.", "A partly filled 5f shell has several states in r²SCAN, and a calculation can end in one that is up to 0.1 eV per atom above the lowest, with another gap and another ranking of the magnetic orders.", "The ground state's moments on curium are the spins alone, without the orbital moments that spin–orbit coupling brings. The real moments on curium, and their order, may be quite different, or they may vanish.", "r²SCAN puts the filled 5f levels of curium too high and the empty ones too low, so the real gap may be much wider than r²SCAN's, as it was by 1.5 to 2 eV in our tests of three dioxides.", "r²SCAN+rVV10 can choose the wrong magnetic order, or give one to a crystal that really has none."], "caution": "Some of these results are doubtful; see the notes after them.", "values": {"refractive_index_at_long_wavelengths": 2.01, "electronic_permittivity": 4.05, "refractive_index_at_589_nm": 2.06, "refractive_index_at_589_nm_by_polarisation": {"at 32° from a": 1.9, "at 26° from b": 1.97, "at 54° from c": 2.28}, "birefringence_at_long_wavelengths": 0.3, "birefringence_at_589_nm": 0.382, "abbe_number": null, "onset_of_direct_absorption_at_1_per_μm_eV": 1.98, "onset_above_band_gap_eV": 0.09, "onset_of_direct_absorption_at_10_per_μm_eV": 3.01, "direct_absorption_at_589_nm_per_μm": 0.71, "efficiency_of_an_ideal_solar_cell_0.5_μm_thick_by_direct_absorption_percent": 12.2}, "structure": {"cell": {"a": 13.702, "b": 3.761, "c": 9.945, "beta": 123.14}, "sites": [["Cs", "4i", 0.2028, 0, 0.8071], ["Cs", "4i", 0.4018, 0, 0.6095], ["Cm", "2a", 0, 0, 0], ["O", "4i", 0.1499, 0, 0.2349], ["O", "4i", 0.426, 0, 0.0718]], "relaxed_in": "r²SCAN+rVV10", "starting_structure": "a guess, made by putting other elements into another crystal's structure, with its cell estimated from like compounds, by learned potentials and a fit to DFT's volumes"}, "ground_state": {"method": "r²SCAN+rVV10", "program": "dft", "energy_above_hull_meV_per_atom": 0, "magnetic_order": "antiferromagnetic"}, "notes_on_the_results": {"notes": ["Every transition is moved up by 1.16 eV, which makes the least direct gap 1.97 eV, as in HSE06. The band gap in HSE06 is 1.88 eV, and without phonons nothing is absorbed between the two.", "The transition across r²SCAN+rVV10's least direct gap is forbidden or nearly so: its Kane energy 2|p|²/m is under 0.01 eV. No transition at that point up to 3.0 eV higher has a mean Kane energy of 1 eV.", "Some polarisation reaches 1 per μm at 1.97 eV, but from 2.12 to 2.47 eV none does, and only at 2.97 eV do they all. The first polarisation lies at 63° from c and the last at 22° from b, 86° apart. In between, the strongest absorption falls back to 0.09 per μm, at 2.17 eV.", "Up to 9 eV, the mean ε₂, smoothed by 0.1 eV, has peaks of 0.62 at 2.7 eV, 1.7 at 3.1 eV, 2.3 at 4.5 eV and 6.8 at 5.0 eV.", "Light of 589 nm lies above the direct gap, so the index there is the real part of a complex one, which we haven't tested and which can change fast with the wavelength. The mean index rises by 0.1408 from 656 to 486 nm, for an Abbe number of 7.5, which doesn't count, since the crystal absorbs at or near those wavelengths.", "Sunlight (AM1.5G) offers 17.4 mA/cm² above the band gap of 1.88 eV, of which a film 500 nm thick on a mirror, with no reflection at its front, absorbs 8.5 by direct transitions. With only the radiative loss of a perfect absorber with that gap, a film's efficiency would be 12.2%. That is as uncertain as the absorption near the edge.", "The shift exceeds the gap that it corrects, so the strength of the absorption near the edge is uncertain. Where that absorption is strong, the index is uncertain too, even at long wavelengths. In a magnet one shift for all transitions is crude, and those within an ion's own shell, which colour many such crystals, are missing. If p, d or f levels of Cm form a band edge, spin–orbit coupling mixes them, which can brighten a weak or forbidden transition, though not one that parity forbids, and can shrink the spread between polarisations. r²SCAN+rVV10 misplaces the f levels of Cm, so the transitions from or to them are unreliable.", "A weaker band lies below the main absorption, and the onset at 1 per μm may be either's."]}, "run_times": {"this_property": ["HSE06 single point with band energies, 2 runs (18 atoms, 18 k-points, bands at 8 k-points, spin-polarised): 9.1 to 13 min each on 16 vCPUs (Intel Xeon).", "PBEsol+U single point, 2 runs (18 atoms, 8 k-points, spin-polarised): 18 to 30 s each on 4 vCPUs (Intel Xeon).", "PBEsol+U search for the lowest filling of the orbitals (18 atoms, 8 k-points, spin-polarised, light settings): 14 s on 4 vCPUs (Intel Xeon).", "r²SCAN+rVV10 single point with independent-particle optics, 2 runs (18 atoms, 120 k-points, spin-polarised): 96 s (1 k-point for the optics, 51 empty bands) and 65 min (103 empty bands, k·p interpolation between the k-points) on 16 vCPUs (Intel Xeon).", "Together these used 24 vCPU-hours."]}}